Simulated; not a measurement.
{"subject": "Segregation of W in place of Si to the (011) twin boundary of NiSi (MnP type)", "series": ["Guests in place of Si at the (011) twin boundary of NiSi (MnP type), in which the guest changes", "W in place of Si at the grain boundaries of NiSi (MnP type), in which the boundary changes"], "method": "Plane-wave PAW r²SCAN, at a cutoff of 480 eV, with no spin–orbit coupling, zero-point energy or entropy. The periodic cell has 160 sites and one guest for every 0.66 nm² of the boundary, 8.3 Å from its images. Its size is fixed, and its second boundary, whose atoms are held, is 14.4 Å away. The learned potential PET-MAD proposed forms at the boundary from 36 starts. r²SCAN relaxed 11 of those forms, mostly the likeliest to be lowest. The perfect crystal, in a cell of 96 sites, was searched likewise. Throughout, the perfect crystal included, the guest replaces one Si atom. It may prefer another sort of site, which isn't compared here. A guest beside a vacancy wasn't tried, and a large one may lie lower there. Relaxations ran to 0.015 eV/Å, looser than the program's default, on 6 k-points with a Gaussian smearing of 0.25 eV. Each energy is a single point on 31 k-points, at a smearing of 0.15 eV, with a search for lower electronic states, extrapolated to no smearing. In those the program solves a few k-points and interpolates to the rest, which isn't its default, and the search's trials take a coarser mesh. The other cells' meshes are about as dense. The other methods are such single points on r²SCAN's lowest structures, scaled to their own volume of NiSi: PBEsol (360 eV, lengths × 0.9978) and RPBE (360 eV, lengths × 1.0162). Neighbours are an element's atoms up to 1.25 times as far as its nearest. A segregation energy is a form's energy less that of the guest's lowest form in the perfect crystal, so a negative one means that the boundary binds it. Whether the guest would dissolve or precipitate isn't tested.", "known_errors": "In our tests on 6 cases in conducting compounds, twice the area moved the lowest segregation energy by 0.03 eV on average (3% of the mean size, and at most 0.05 eV), and the change in the work of separation by 0.02 eV on average (2% of the mean size, and at most 0.03 eV). Harder searches on other potentials found a form over 0.05 eV lower, in the bulk or at the boundary, in 1 of 20 random cases, and on the faces in 1 of 20. The wider cells were of NiAl, RuAl and TiN, the searches were in those, ZrN and TaN, and neither had a silicide or an antisite.", "lab_check": "Too few measurements could be compared to pass or fail our segregation energies in conducting compounds. Against the only one, a loosely measured free energy in NiAl, r²SCAN bound the guest too strongly, by 438% of the measured size.", "clean_boundary": {"method": "r²SCAN", "crystal": "MnP type", "disorientation_deg": 62.13, "energy_J_m2": 0.279, "excess_volume_A": 0.04, "work_of_separation_J_m2": 3.16, "roomiest_hole_radius_A": 1.95, "roomiest_hole_radius_in_the_bulk_A": 1.93, "repeat_in_coincidence_cells": 1, "found_by": "A search of 854 trials on interatomic potentials, ranked by the learned PET-MAD, varied the grains' slide, the boundary's number of atoms and its repeat, at the crystal's composition. r²SCAN relaxed the lowest candidates, and this is the lowest of those that ended soundly, or the simplest that ties with it."}, "in_the_perfect_crystal": [{"form": "in place of Si", "r²SCAN": {"site_without_the_guest": {"neighbours": "6 Ni at a mean 2.34 Å and 4 Si at a mean 2.91 Å", "Voronoi_volume_A3": 12.3}, "guest_off_that_site_A": 0.33, "guest_to_neighbours_A": {"Ni": [2.38, 2.38, 2.51, 2.53, 2.53, 2.54], "Si": [2.66, 2.67, 2.86, 3.0, 3.08, 3.1]}, "guest_Voronoi_volume_A3": 13.4, "largest_move_of_the_host_A": 0.29, "guest_Bader_charge_e": 0.79}}], "at_the_boundary": [{"form": "in place of Si, 0.9 Å from the plane", "such_places_per_nm2": 12.05, "r²SCAN": {"site_without_the_guest": {"neighbours": "6 Ni at a mean 2.34 Å and 3 Si at a mean 2.78 Å", "Voronoi_volume_A3": 12.4}, "guest_off_that_site_A": 0.41, "guest_to_neighbours_A": {"Ni": [2.38, 2.4, 2.49, 2.51, 2.61, 2.7], "Si": [2.54, 2.61, 2.76, 3.16]}, "guest_Voronoi_volume_A3": 13.7, "largest_move_of_the_host_A": 0.45, "guest_Bader_charge_e": 0.74, "segregation_energy_eV": -0.05}}, {"form": "in place of Si, 1.5 Å from the plane", "such_places_per_nm2": 12.05, "r²SCAN": {"site_without_the_guest": {"neighbours": "6 Ni at a mean 2.33 Å and 3 Si at a mean 2.82 Å", "Voronoi_volume_A3": 12.2}, "guest_off_that_site_A": 0.72, "guest_to_neighbours_A": {"Ni": [2.31, 2.41, 2.43, 2.54, 2.66, 2.85], "Si": [2.55, 2.73, 2.79, 2.84, 2.94]}, "guest_Voronoi_volume_A3": 13.4, "largest_move_of_the_host_A": 0.57, "guest_Bader_charge_e": 0.75, "segregation_energy_eV": 0.0}}], "lowest_form": {"segregation_energy_eV": {"r²SCAN": -0.05, "PBEsol": -0.02, "RPBE": -0.05}, "agreement": "In r²SCAN, PBEsol and RPBE the value is within 0.05 eV of zero."}, "cohesion": {"method": "The cell is parted at the weakest cut that was found for the clean boundary (others may be as weak) by 13 Å of vacuum, with a dipole correction, and relaxed. The change in the work of separation is the guest's energy on the faces less that in its lowest form at the boundary (Rice and Wang's measure), so a positive one strengthens it and a negative one embrittles it. This is ideal brittle parting, with no plasticity, and it matters only as far as the guest gathers there. r²SCAN relaxed 4 of the potential's forms on the faces.", "lab_check": "Too few measurements could be compared to pass or fail our changes to cohesion in conducting compounds. r²SCAN had the right sign for 0 of 2 guests that mechanical tests find to strengthen NiAl's boundaries, or for 2 of 2 with the guest left where the cut finds it. No other compound was checked.", "with_the_guest_in_its_lowest_form_on_or_just_under_either_face": {"form": "in place of Si, 1.9 Å beneath the outermost plane of a face that ends in Si", "r²SCAN": {"site_without_the_guest": {"neighbours": "6 Ni at a mean 2.33 Å and 2 Si at a mean 2.55 Å", "Voronoi_volume_A3": 12.2}, "guest_off_that_site_A": 0.74, "guest_to_neighbours_A": {"Ni": [2.43, 2.48, 2.54, 2.61, 2.62, 2.77, 2.88], "Si": [2.47, 2.61, 2.71, 2.77, 2.89, 2.99]}, "guest_Voronoi_volume_A3": 13.2, "largest_move_of_the_host_A": 0.98, "guest_Bader_charge_e": 0.58, "change_in_work_function_eV": -0.05, "segregation_energy_eV": -0.6}, "change_in_work_of_separation_eV_per_guest": {"r²SCAN": -0.55, "PBEsol": -0.56, "RPBE": -0.5}, "at_this_coverage": {"r²SCAN": {"J_m2": -0.13, "percent_of_the_clean_work": -4.2}}, "agreement": "The methods agree on the sign. In r²SCAN, PBEsol and RPBE it lowers the work of separation of the boundary. They span 0.06 eV, or 11% of the largest."}, "with_the_guest_left_where_that_cut_finds_it": "the same form"}, "structure": {"about": "The lowest form at the boundary, relaxed in r²SCAN, in Å, from the guest outwards. The boundary is normal to z.", "cell": [[5.111, 6.496, 0.0], [-5.111, 6.496, 0.0], [0.0, 0.0, 28.746]], "atoms": "W 0.00 0.00 0.00; Ni -0.50 1.85 1.42; Ni -0.60 -0.01 -2.32; Ni -0.53 -2.20 1.04; Ni 2.00 1.07 1.08; Si -1.45 -0.22 2.07; Ni 1.96 -1.48 0.89; Si -1.49 -1.90 -1.02; Ni 1.96 -0.57 -1.77; Si -2.13 1.40 -1.06; Si 1.05 2.98 0.07; Ni -0.44 2.67 -1.78; Ni -3.01 1.09 0.98; Si 2.93 1.35 -0.94; Si 1.12 1.33 -2.90; Si 0.51 -1.66 2.94; Si 0.40 -1.96 -2.85; Ni -3.06 -1.55 0.92; Si 1.08 1.59 3.08; Si 1.14 -3.47 0.01; Ni -3.16 -0.55 -1.76; Ni -0.49 0.19 4.13; Si 3.63 -1.85 -0.98; Si 3.71 -0.18 1.95; Ni -0.51 -3.84 -1.74; Ni 2.11 -0.34 3.73; Si -2.26 3.14 1.98; Ni 2.05 3.27 -2.06; Ni 2.09 -3.22 -2.10; Si -2.24 -0.27 -3.90; Ni -0.54 4.38 1.03; Si -2.22 -3.45 1.96; Si -4.73 -0.21 0.03; Ni -0.60 2.91 3.76; Ni -0.51 1.03 -4.67; Ni -3.03 -0.37 3.76; Si 2.94 -0.28 -3.83; Ni -0.54 -4.78 0.95; Ni 4.52 0.02 -2.08; Si -1.44 2.97 -3.85; Si -4.02 1.33 -2.87; Ni -0.56 -3.59 3.67; Ni -0.58 -1.62 -4.92; Si -1.44 -1.75 4.86; Si -1.48 -3.53 -3.82; Si 0.39 4.58 -2.88; Ni 1.98 -3.05 4.09; Ni 1.98 -2.23 -4.62; Si -2.16 1.52 4.88; Ni 2.06 1.61 -4.98; Si 0.47 4.80 2.97; Ni 2.00 3.45 4.11; Si 1.10 -0.34 -5.73; Si 1.05 -4.96 2.93; Si 3.00 1.53 4.87; Si 1.13 -0.13 5.82; Ni -3.15 -2.23 -4.64; Ni -3.07 1.63 -4.97; Ni 4.64 0.20 4.08; Si 3.66 -1.73 4.87; Si 0.38 2.91 -5.75; Si 0.38 3.12 5.83; Si 0.39 -3.39 5.79; Ni -0.56 1.16 6.62; Si 0.36 -3.56 -5.72; Ni -0.58 4.86 -4.97; Si -1.46 1.33 -6.72; Si -4.02 -0.32 -5.75; Si -3.99 -0.14 5.83; Ni -0.48 -1.50 6.93; Ni -0.50 -5.46 -4.61; Ni 2.07 -2.09 6.60; Si -2.17 -1.93 -6.70; Ni 2.00 1.75 6.95; Ni -0.50 -0.63 -7.46; Si 2.94 -1.94 -6.70; Ni -3.04 -2.09 6.61; Si 3.67 1.32 -6.70; Ni -3.13 1.75 6.96; Si -2.17 -0.20 7.72; Ni 2.06 -0.04 -7.80; Ni 1.99 2.62 -7.47; Si 2.94 -0.20 7.72; Ni -3.06 -0.04 -7.81; Si -1.44 3.05 7.72; Ni -0.57 3.21 -7.82; Ni -0.57 -3.29 -7.80; Ni -0.56 -5.33 6.62; Si -1.43 -3.45 7.72; Ni -0.49 5.00 6.96; Ni 1.97 -3.87 -7.48; Si 0.38 1.26 -8.60; Si 0.39 1.40 8.69; Ni 4.61 -0.63 -7.48; Si 1.11 -1.98 -8.60; Si 1.11 -1.85 8.68; Ni -0.57 -0.55 9.45; Si -1.47 -0.36 -9.55; Si 1.11 4.51 -8.60; Si 1.12 4.65 8.69; Ni 1.99 0.03 9.80; Ni 2.07 2.70 9.45; Si 0.37 -5.23 -8.60; Si 0.39 -5.10 8.69; Si -2.16 2.89 -9.55; Si 3.64 -0.36 -9.55; Ni -3.12 0.03 9.80; Ni -0.49 -3.22 9.80; Ni -0.49 3.28 9.80; Ni 2.07 -3.80 9.46; Si -2.15 -3.61 -9.55; Ni 4.54 -0.55 9.46; Ni 1.98 0.96 -10.31; Ni -0.50 -2.29 -10.31; Si -1.44 1.33 10.59; Ni -3.13 0.96 -10.31; Ni -0.59 1.51 -10.70; Si -2.17 -1.92 10.59; Ni 2.08 -1.73 -10.70; Ni -0.50 4.21 -10.31; Si 2.93 -1.92 10.59; Ni -3.03 -1.73 -10.70; Si 3.67 1.33 10.59; Si 0.46 -0.40 -11.42; Si 0.40 -0.34 11.54; Si 1.04 2.85 -11.42; Ni -0.59 -4.98 -10.70; Si 1.10 2.91 11.54; Si 1.04 -3.65 -11.42; Si 1.10 -3.59 11.54; Si -4.66 -0.40 -11.42; Si -4.71 -0.34 11.54; Ni 2.06 0.98 12.31; Ni -0.57 -2.27 12.31; Si -1.41 -1.93 -12.43; Si -2.21 1.32 -12.43; Ni -3.05 0.98 12.31; Ni -0.47 1.52 12.69; Si 2.90 1.32 -12.43; Ni 1.96 -1.72 12.69; Ni -0.57 4.23 12.31; Ni -3.15 -1.72 12.70; Si -1.41 4.57 -12.43; Ni -0.53 0.04 -13.38; Si -1.52 -0.40 13.41; Ni 2.02 -0.61 -13.38; Ni -0.47 -4.97 12.69; Ni -0.53 2.64 -13.38; Ni -3.09 -0.61 -13.38; Si -2.10 2.85 13.41; Si 3.59 -0.40 13.41; Ni 2.02 -3.21 -13.38; Ni 2.02 3.29 -13.38; Ni -0.53 -3.86 -13.38; Si -2.10 -3.65 13.41; Ni 4.58 0.04 -13.38; Si 1.15 1.32 -14.33; Si 0.35 -1.93 -14.33; Si -3.96 1.32 -14.33; Si 0.35 4.57 -14.33"}, "run_times": ["relaxations with the learned potential PET-MAD, which propose the guest's sites, 3 runs (96 to 160 atoms): 52 to 257 s each on 16 vCPUs (AMD EPYC, Intel Xeon).", "r²SCAN relaxation, 18 runs (96 to 160 atoms): 98 to 1,206 s each on 8 vCPUs (AMD EPYC, AMD EPYC 9755, Intel Xeon).", "r²SCAN single point, with a search for lower electronic states, in the DFT code, 2 runs (96 atoms): 336 to 741 s each on 8 vCPUs (AMD EPYC).", "PBEsol stresses of the perfect crystal, for its lattice, in the DFT code (8 atoms): 54 s on 16 vCPUs (AMD EPYC).", "PBEsol single point, with a search for lower electronic states, in the DFT code, 2 runs (96 atoms): 165 to 244 s each on 8 vCPUs (AMD EPYC).", "RPBE stresses of the perfect crystal, for its lattice, in the DFT code (8 atoms): 49 s on 16 vCPUs (AMD EPYC).", "RPBE single point, with a search for lower electronic states, in the DFT code, 2 runs (96 atoms): 156 to 273 s each on 8 vCPUs (AMD EPYC).", "r²SCAN single point, with a search for lower electronic states, in the DFT code, 2 runs (160 atoms): 39 to 70 s each on one H200.", "r²SCAN single point, with a search for lower electronic states, in the DFT code, 4 runs (160 atoms): 48 to 79 s each on one H100.", "PBEsol single point, with a search for lower electronic states, in the DFT code, 2 runs (160 atoms): 27 to 38 s each on one H100.", "PBEsol single point, with a search for lower electronic states, in the DFT code, 2 runs (160 atoms): 21 to 27 s each on one H200.", "RPBE single point, with a search for lower electronic states, in the DFT code, 2 runs (160 atoms): 25 to 31 s each on one H100.", "RPBE single point, with a search for lower electronic states, in the DFT code, 2 runs (160 atoms): 23 to 34 s each on one H200.", "r²SCAN relaxation (160 atoms): 13 s on one H200.", "r²SCAN relaxation, 8 runs (160 atoms): 16 to 54 s each on one H100."]}